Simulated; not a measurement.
{"formula": "Cs5H3I2", "space_group": "C2/m", "property": "Bader charges", "method": {"name": "r²SCAN+rVV10, with Bader's analysis of the density", "program": "our DFT code", "known_error": "In our tests on over 100 crystals, our DFT code's and VASP's mean charges of an element differed by 0.01 e in the median, and by about 0.3 e at most, in perchlorates, where our DFT code's match a calculation with all the electrons."}, "notes": ["A Bader charge is not an oxidation state: in a salt it's usually smaller, and in an alloy it also counts how the atoms share the space.", "Our own script averages the atoms' charges, and gives any maximum of the density on a bond between two like atoms of a non-metal or metalloid to those atoms.", "The values leave out spin–orbit coupling.", "The remaining notes are on the crystal's structure and ground state.", "The gap in r²SCAN+rVV10 is typically 20 to 30% too narrow, by our tests."], "structure": {"cell": {"a": 16.817, "b": 4.979, "c": 11.987, "beta": 124.36}, "sites": [["Cs", "2a", 0, 0, 0], ["Cs", "4i", 0.0729, 0, 0.4072], ["Cs", "4i", 0.3109, 0, 0.1783], ["H", "2d", 0, 0.5, 0.5], ["H", "4i", 0.1168, 0, 0.878], ["I", "4i", 0.3256, 0, 0.7306]], "relaxed_in": "r²SCAN+rVV10", "starting_structure": "a calculated one from the Alexandria database"}, "values": {"mean_charges_e": {"Cs": 0.78, "H": -0.77, "I": -0.81}, "mean_basin_volumes_Å3": {"Cs": 42.4, "H": 22.1, "I": 61.3}}, "ground_state": {"method": "r²SCAN+rVV10", "program": "our DFT code", "energy_above_hull_meV_per_atom": 35, "magnetic_order": "none"}, "notes_on_the_results": {"notes": ["The basins leave out 3% of the cell, where the density is under 0.001 electrons per bohr³."]}, "run_times": {"this_property": ["Our DFT code, r²SCAN+rVV10 single point with Bader charges (10 atoms, 108 k-points): 13 s on 16 vCPUs (Intel Xeon)."]}}